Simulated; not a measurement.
{"formula": "Sc4PtCu2Ag", "space_group": "R-3m", "property": "Bader charges", "method": {"name": "r²SCAN, with Bader's analysis of the density", "program": "our DFT code", "known_error": "In our tests on over 100 crystals, our DFT code's and VASP's mean charges of an element differed by 0.01 e in the median, and by about 0.3 e at most, in perchlorates, where our DFT code's match a calculation with all the electrons."}, "notes": ["A Bader charge is not an oxidation state: in a salt it's usually smaller, and in an alloy it also counts how the atoms share the space.", "Our own script averages the atoms' charges, and gives any maximum of the density on a bond between two like atoms of a non-metal or metalloid to those atoms.", "Electrons between the atoms, as in an electride, count as an atom's unless the density has a maximum there.", "The values leave out spin–orbit coupling."], "values": {"mean_charges_e": {"Sc": 1.56, "Pt": -2.4, "Cu": -1.17, "Ag": -1.51}, "mean_basin_volumes_Å3": {"Sc": 11.3, "Pt": 29.9, "Cu": 21.1, "Ag": 26.0}}, "structure": {"cell": {"a": 4.657, "c": 22.875}, "sites": [["Sc", "6c", 0, 0, 0.1214], ["Sc", "6c", 0, 0, 0.3718], ["Pt", "3a", 0, 0, 0], ["Cu", "6c", 0, 0, 0.2463], ["Ag", "3b", 0, 0, 0.5]], "relaxed_in": "r²SCAN", "starting_structure": "a calculated one from the Alexandria database"}, "ground_state": {"method": "r²SCAN", "program": "our DFT code", "energy_above_hull_meV_per_atom": 17, "magnetic_order": "none"}, "run_times": {"this_property": ["Our DFT code, r²SCAN single point with Bader charges (8 atoms, 784 k-points): 41 s on 4 vCPUs (Intel Xeon)."]}}